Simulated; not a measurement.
{"formula": "Hf7ZrO16", "space_group": "P1", "property": "point defect", "of": {"defect": "Al on Zr's site"}, "method": {"name": "r²SCAN supercell at one k-point, searched from several starting structures in PBEsol, relaxed in VASP, given its energies by single points in our DFT code, corrected for its size, and set against HSE06's band edges", "program": "VASP 6.6.1 for the supercells' structures, with our DFT code for their energies, our DFT code for the band edges and the permittivity, and pydefect 0.10.1 for the correction", "known_error": "Twenty-four acceptors' levels were 0.26 eV from measured ones on average, and mostly too deep; formation energies were 0.5 eV off for Schottky and Frenkel pairs, nearly all in halides, and a like calculation of neutral oxygen vacancies was 0.8 eV off. All those tests but the oxygen vacancies' had VASP's energies for the supercells, and not our DFT code's. The cells weren't relaxed again in our DFT code, which would usually change the energies only slightly. A capture's relaxation and emission peak are more sensitive to that."}, "notes": ["Charges from +1 to −1 were calculated, in a supercell of 96 atoms whose images lie 10.1 Å apart. There, at one mean-value k-point, away from Γ, VASP relaxed eight defect structures with PBEsol, and then, with r²SCAN, the best at each charge that the defect held. A relaxation stops, often at its first step in the second functional, once it is predicted to gain under 4 meV more in the first or 8 meV in the second, and that gain is counted. One that runs out of steps may have up to 50 meV left. The size correction (after Kumagai and Oba) uses a static permittivity of 20 to 24 by axis.", "This Al has no valence electron left to give once the defect's charge is −1, so at +1 the further holes are on the host's atoms, some of which may have formed a new bond. Only the nearest neighbours are listed, so longer bonds may be left out. HSE06 often makes so wide a gap too narrow, by a few tenths of an eV or, in the widest, by over 2 eV, so levels may lie further from one edge or both than is given, and one just inside the true gap may be missed. The edges' error also passes into the formation energies of charged states, and of those with a shallow or localised carrier.", "The remaining notes are on the crystal's structure and ground state.", "The gap in r²SCAN is typically 20 to 30% too narrow, by our tests."], "structure": {"cell": {"a": 7.137, "b": 7.146, "c": 7.276, "alpha": 119.25, "beta": 119.16, "gamma": 90.33}, "sites": [["Hf", "1a", 0, 0, 0], ["Hf", "1a", 0.0167, 0.0165, 0.4999], ["Hf", "1a", 0.0326, 0.5323, 0.5653], ["Hf", "1a", 0.0493, 0.5493, 0.065], ["Hf", "1a", 0.4997, 0.4991, 0.0001], ["Hf", "1a", 0.5324, 0.0313, 0.5646], ["Hf", "1a", 0.5497, 0.0486, 0.0646], ["Zr", "1a", 0.5174, 0.5161, 0.5013], ["O", "1a", 0.0004, 0.8604, 0.6645], ["O", "1a", 0.1216, 0.3709, 0.7642], ["O", "1a", 0.1782, 0.928, 0.3012], ["O", "1a", 0.1861, 0.5481, 0.398], ["O", "1a", 0.3207, 0.1787, 0.1639], ["O", "1a", 0.3693, 0.7268, 0.8975], ["O", "1a", 0.389, 0.1384, 0.8005], ["O", "1a", 0.4096, 0.6602, 0.2634], ["O", "1a", 0.5011, 0.359, 0.6654], ["O", "1a", 0.6224, 0.8726, 0.7653], ["O", "1a", 0.6784, 0.4272, 0.2992], ["O", "1a", 0.6877, 0.0481, 0.3991], ["O", "1a", 0.8202, 0.6811, 0.1643], ["O", "1a", 0.8688, 0.2279, 0.8988], ["O", "1a", 0.8918, 0.6402, 0.802], ["O", "1a", 0.9104, 0.1598, 0.2646]], "relaxed_in": "r²SCAN", "starting_structure": "an ordered model of a disordered alloy, made by putting other elements into a structure from the Materials Project or the Crystallography Open Database and relaxing it with the learned potential PET-OMat"}, "values": {"host_band_gap_eV": 5.91, "stable_charges": [1, -1], "further_charges_may_be_stable": true, "transition_levels": [{"charges": "+1/-1", "above_valence_band_eV": 1.13, "below_conduction_band_eV": 4.78}], "formation_energy_with_fermi_level_at_valence_band_top_eV": {"+1": null, "0": 2.67, "-1": 3.71}, "formation_energy_with_fermi_level_in_mid_gap_eV": 0.76, "growth_for_these_energies": {"favours_the_defect": "most", "chemical_potentials_from_elements_at_0_K_eV": {"Al": -6.62, "Zr": -9.03}, "in_equilibrium_with": ["the phases into which the crystal would decompose, in its place", "O₂ gas at 1000 K and 1 bar", "solid HfO₂ from the Materials Project", "solid Al₂O₃ from the Materials Project"]}, "capture_of_a_carrier": {"charge_before": 0, "captures": "electron", "zero_phonon_line_eV": 4.87, "relaxation_energy_eV": 1.38, "mean_phonon_energy_meV": 54, "huang_rhys_factor": 25.7, "classical_barrier_to_nonradiative_capture_eV": 2.22, "emission_peak_if_radiative_eV": 3.5, "emission_width_at_300_K_eV": 0.73}}, "ground_state": {"method": "r²SCAN", "program": "our DFT code", "energy_above_hull_meV_per_atom": 20, "magnetic_order": "none"}, "notes_on_the_results": {"notes": ["Aligned by the mean electrostatic potential, HSE06's valence-band top lies 0.72 eV below r²SCAN's, and its conduction-band bottom 0.45 eV above r²SCAN's, whose gap is 4.74 eV with the supercell's settings. These values leave out spin–orbit coupling, which narrows the ground state's gap by 0.04 eV. Unless it is said below, a deep level stays put while those edges move, so its depth changes by that edge's shift.", "The formation energies and levels are from single points in our DFT code with r²SCAN, at the same k-point, on the structures that VASP relaxed: the perfect cell's and the defect's at charges of +1, 0 and −1. The elements' energies are our DFT code's too, as the chemical potentials are. The structures, the spins, the orbitals that decide which states count and the relaxation that follows a capture are VASP's. So are r²SCAN's own gap and band edges above, and the energy by which the perfect crystal traps a carrier, which therefore compares only roughly with the energies here.", "The level (+1/−1) takes more than one electron at once, but there the charge 0 lies 0.10 eV higher, so near that a negative U isn't shown.", "At a charge of −1, it has 6 O at 1.91 to 2.15 Å, where Zr had 7 O at 2.04 to 2.26 Å, and lies 0.3 Å off the site. At a charge of +1, it has 6 O at 1.83 to 2.24 Å, where Zr had 7 O at 2.04 to 2.26 Å, and lies 0.4 Å off the site, and one O atom has moved 1.0 Å off its site.", "These energies put the crystal 20 meV per atom above its competing phases of other formulas, which is within the functional's error, so it is taken as level with them, which narrows the chemical potentials' range or fixes them.", "At a charge of 0 the defect can capture an electron from the conduction-band bottom, which frees 4.87 eV. The atoms then move, by 2.9 amu^½ Å in mass-weighted distance, and give 1.38 eV to phonons, so the emission peaks at 3.50 eV. Of that relaxation, 0.34 eV is the correction for the cell's size, mostly for the ions' polarisation beyond it. The motion and its forces are only those within the cell. By the forces that set off that motion, the phonons' mean energy is 54 meV, and so the Huang–Rhys factor is 26. That makes the band 0.64 eV wide at half its height in the cold, and 0.73 eV at 300 K. The two states' parabolas cross 2.2 eV up, which is the classical barrier to capture without light. Any error in HSE06's gap passes into these energies. This capture is at the level (0/−1), 1.03 eV above the valence-band top and 4.87 eV below the conduction-band bottom. That isn't among the levels above, since the state at a charge of 0 misses being stable by 0.10 eV where it comes nearest. In that state, with one unpaired electron and 61% of the atoms' spin on one O, it has 6 O at 1.92 to 2.00 Å, where Zr had 7 O at 2.04 to 2.26 Å, and lies 0.3 Å off the site. Stiff modes rule the phonons' mean energy, so the Huang–Rhys factor is a lower bound. The electron is taken from its band's edge, though by this method it first traps itself in this crystal, by 0.57 eV, which would lower the zero-phonon line by as much. In our tests in GaN, this method's emission peaks were 0.15 to 0.9 eV too low.", "O₂ is taken as no richer than at 1000 K and 1 bar, and all else is at 0 K. With the Fermi level less than 2.20 eV below the conduction-band bottom its energy is below zero, so it would form until it had pushed the Fermi level back.", "With two or more holes, this defect may have a lower structure than the search found, since two O atoms can then bond, and not every pair was tried. So the values that this is likeliest to change aren't given, and the others are for the structures that were found."]}, "run_times": {"this_property": ["Our DFT code, r²SCAN single point (24 atoms, 48 k-points): 9 s on 16 vCPUs (AMD EPYC).", "Our DFT code, r²SCAN single point, 4 runs (96 atoms, 1 k-point): from 29 s to 1.7 min (spin-polarised) on 4 vCPUs (Intel Xeon), summing to 4.5 min.", "Our DFT code, HSE06 single point with band energies (24 atoms, 3×3×3 k-mesh, bands at 3 k-points): 2.9 min on 16 vCPUs (AMD EPYC).", "Our DFT code, r²SCAN single point with band energies (24 atoms, 4×4×4 k-mesh, bands at 4 k-points): 17 s on 16 vCPUs (AMD EPYC).", "Our DFT code, r²SCAN DFPT Γ-point phonons, permittivity and Born charges with their ground state (24 atoms, 48 k-points, 48-point k-mesh for the density and further k-points of its own for the field's response): 2.4 min on 16 vCPUs (AMD EPYC).", "pydefect, finite-size charge corrections, 9 runs: 2 to 3 s each on 4 vCPUs, summing to 19 s.", "Its runs, timed or not, include those on the perfect crystal, and any on an element, but not those behind its hull of competing phases."]}}